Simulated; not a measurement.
{"formula": "Sc2FeAgC", "space_group": "P4/mmm", "property": "magnetic ground state among collinear orders", "method": {"name": "r²SCAN", "program": "dft", "known_error": "On metals of V to Ni other than oxides and halides in our tests, it told rightly whether a magnet has a net moment or is an antiferromagnet in 82 of 96, made strong magnets' net moments 14% too large on average, and gave moments to 13 of 22 that have no magnetic order. Its competing phases and elements may have used any of our builds. Put on one zero, their energies agreed within 0.13 meV per atom in nine of ten, but about one magnetic run in fifty ended in another state."}, "notes": ["The moments are spins alone, and a site's is that within a sphere whose radius is about 0.4 of its atom's shortest bond.", "r²SCAN puts the magnetic metals Cr, Fe and Co too low in energy beside many of their compounds, so one that has been made can seem unstable, most of all where that element is among its competing phases.", "Plain r²SCAN's moments in the antiferromagnetic metals that we tested were about right where the measured ones are large, but 1 to 2 μB too high where those are about 2 μB or less. Plain r²SCAN also gives moments, small or large, to many metals that have no magnetic order."], "caution": "Some of these results are doubtful; see the notes after them.", "values": {"magnetic_order": "antiferromagnetic", "kind_of_order_is_decided_in_this_method": true, "net_moment_μB_per_formula_unit": 0.0, "site_moments_μB": {"Fe": [1.97, -1.97]}, "list_of_orders": [{"order": "the ground state's order (spins opposed in all of the Fe–Fe pairs at 3.71 Å and none at 4.61 Å)", "energy_meV_per_magnetic_atom": -260}, {"order": "spins opposed in all of the Fe–Fe pairs at 3.71 Å and all at 4.61 Å", "energy_meV_per_magnetic_atom": -237}, {"order": "spins opposed in half of the Fe–Fe pairs at 3.71 Å and all at 4.61 Å", "energy_meV_per_magnetic_atom": -147}, {"order": "spins opposed in none of the Fe–Fe pairs at 3.71 Å and all at 4.61 Å (1.4 μB on Fe)", "energy_meV_per_magnetic_atom": -28}, {"order": "parallel spins (1.4 μB on Fe)", "energy_meV_per_magnetic_atom": 0}]}, "structure": {"cell": {"a": 4.606, "c": 3.708}, "sites": [["Sc", "2e", 0, 0.5, 0.5], ["Fe", "1a", 0, 0, 0], ["Ag", "1c", 0.5, 0.5, 0], ["C", "1b", 0, 0, 0.5]], "relaxed_in": "r²SCAN", "starting_structure": "a calculated one from the Alexandria database"}, "ground_state": {"method": "r²SCAN", "program": "dft", "energy_above_hull_meV_per_atom": 29}, "notes_on_the_results": {"notes": ["By their coarse meshes of k-points, the list's energies can be several meV off.", "Spins are opposed in all of the Fe–Fe pairs at 3.71 Å and in none at 4.61 Å. The spins form alternating (001) layers, 3.7 Å apart.", "This is the lowest state found from 23 collinear starts. The list's distances and energies, per Fe, are from rougher runs with fewer k-points, on one structure close to the final one. With the two compared states relaxed and with the full k-points, this state lies 233 meV per Fe below parallel spins. The list leaves out further states, from +85 up."]}}